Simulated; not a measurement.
{"formula": "K3NaHf2Se6", "space_group": "C2/m", "property": "band gap", "method": {"name": "HSE06, without phonons or spin–orbit coupling, but for the values that name the coupling", "program": "dft", "known_error": "In our tests on 150 semiconductors to which it gave 1 to 4 eV, HSE06 missed the measured gap by 0.3 eV on average, and was up to about 1 eV too narrow in ionic ones."}, "notes": ["The change that spin–orbit coupling makes to the gap is from HSE06 made self-consistent with it.", "In our tests on 16 gaps under 4 eV, HSE06 with the coupling was 0.2 eV narrower than measured on average, and it can be 1 eV narrower in an ionic crystal.", "Coordinates of k are in the reciprocal axes of the conventional cell."], "structure": {"cell": {"a": 6.997, "b": 12.127, "c": 7.838, "beta": 107.31}, "sites": [["K", "2a", 0, 0, 0], ["K", "4g", 0, 0.3445, 0], ["Na", "2d", 0, 0.5, 0.5], ["Hf", "4h", 0, 0.1681, 0.5], ["Se", "4i", 0.2051, 0, 0.6969], ["Se", "8j", 0.251, 0.1813, 0.2977]], "relaxed_in": "r²SCAN+rVV10", "starting_structure": "a calculated one from the Open Quantum Materials Database"}, "values": {"band_gap_eV": 2.59, "gap_type": "indirect", "valence_top_at": "Γ", "conduction_bottom_at": "zone-boundary point k = (0, 1, 0)", "least_direct_gap_eV": 2.85, "least_direct_gap_at": "zone-boundary point k = (0, 1, 0)", "band_gap_with_spin_orbit_eV": 2.43, "least_direct_gap_with_spin_orbit_eV": 2.8}, "ground_state": {"method": "r²SCAN+rVV10", "program": "dft", "energy_above_hull_meV_per_atom": 0, "band_gap_eV": 2.11, "band_gap_with_spin_orbit_eV": 1.96, "magnetic_order": "none"}, "run_times": {"this_property": ["HSE06 single point with band energies, 2 runs (12 atoms): 24 s (18 k-points, bands at 1 k-point) and 44 s (30 k-points, bands at 6 k-points) on 16 vCPUs (Intel Xeon).", "HSE06+SOC single point with band energies (12 atoms, 18 k-points, bands at 1 k-point): 38 s on 32 vCPUs (AMD EPYC).", "Together these used 38 vCPU-minutes."]}}